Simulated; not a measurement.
{"formula": "CaH2P2O7", "space_group": "C2/c", "property": "vacancy", "of": {"defect": "Ca vacancy", "charge": 0}, "method": {"name": "r²SCAN supercell, relaxed in a fixed cell", "program": "dft", "known_error": "In 25 pure metals the vacancy's energy was 0.3 eV from the measured one on average and up to 1.1 eV off, and five vacancies other than O's in compounds with a gap were 0.2 to 1.1 eV too low; no alloy or metallic compound was checked, and of magnetic compounds only two oxides, whose O vacancies were 0.3 and 0.9 eV too high."}, "notes": ["It is in a supercell of 96 atoms that repeats every 10.9 Å.", "In the compound the chemical potential of Ca is at most its element's, and wherever it is lower, the vacancy costs less by as much.", "Only the neutral defect was calculated, though in a crystal with a gap a charged one may cost less.", "The remaining notes are on the crystal's structure and ground state.", "The gap in r²SCAN is typically 20 to 30% too narrow, by our tests."], "caution": "Some of these results are doubtful; see the notes after them.", "structure": {"cell": {"a": 7.355, "b": 8.094, "c": 9.81, "beta": 100.97}, "sites": [["Ca", "4a", 0, 0, 0], ["H", "8f", 0.2138, 0.293, 0.1509], ["P", "8f", 0.1643, 0.3849, 0.6907], ["O", "4e", 0, 0.5252, 0.25], ["O", "8f", 0.0918, 0.24, 0.6049], ["O", "8f", 0.1949, 0.1728, 0.174], ["O", "8f", 0.2433, 0.0206, 0.8755]], "relaxed_in": "r²SCAN", "starting_structure": "a calculated one from the Materials Project"}, "values": {"formation_energy_with_its_atom_put_in_its_element_eV": 12.41, "the_same_with_no_atom_moved_eV": 13.43, "element_as": "fcc Ca (space group Fm-3m)", "change_of_net_moment_muB": 2.0}, "ground_state": {"method": "r²SCAN", "program": "dft", "energy_above_hull_meV_per_atom": 0, "magnetic_order": "none"}, "notes_on_the_results": {"notes": ["Relaxing moves the nearest atoms: 6 O by 0.07 Å outwards on average. The distances that shorten by 0.4 Å or more, to under 3.6 Å, are 4 H–O from 1.57 to 1.04 Å, 2 H–P from 2.67 to 2.25 Å, 2 H–O from 3.52 to 3.09 Å and 4 H–O from 3.89 to 3.41 Å.", "The crystal's gap in r²SCAN is 6.53 eV, and the vacancy leaves 4.0 electrons in it, about 0.5 eV above the valence band, and 2.0 empty states in it, about 1.2 eV above the valence band. Further filled levels lie up to about 0.2 eV above the valence band.", "Many real oxides, nitrides and halides trap a hole on one or two anions beside a cation's vacancy, and a functional without exact exchange tends to spread it. So such a vacancy's empty levels may lie much deeper in the gap, and nothing here shows that it is a shallow acceptor.", "A learned potential (PET-OMat) gave DFT its first guess, and found no other low minimum by pushing the atoms around this vacancy. From the undistorted crystal, DFT reached the same energy. Four further starting structures for DFT had a new bond between two of the vacancy's anions. Those gave no clearly lower form."]}, "run_times": {"this_property": ["The learned potential PET-OMat, relaxations of a supercell with a vacancy (95 atoms, 1 defect position): 4.3 min on 16 vCPUs (AMD EPYC).", "r²SCAN relaxation in a fixed cell, 13 runs (9 k-points): from 16 s (96 atoms, 8 steps) to 4.4 min (95 atoms, spin-polarised, 19 steps) on 16 vCPUs, summing to 24 min.", "r²SCAN single point, 27 runs (95 atoms, spin-polarised): from 18 s to 1.9 min (both of those: 9 k-points) on 16 vCPUs, summing to 25 min.", "r²SCAN single point, 2 runs (24 atoms): 9 s (36 k-points) and 14 s (72 k-points) on 4 vCPUs (Intel Xeon).", "Together these used 14 vCPU-hours.", "Its runs, timed or not, include those on the perfect crystal, but not any shared ones behind its element's energy."]}}